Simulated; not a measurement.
{"material": "Pd(001) on AlN(11−20) (wurtzite structure)", "family": "metal films on covalent crystals", "design": {"metal": "Pd(001)", "substrate": "AlN(11-20)"}, "interface": "Pd(001) on AlN(11−20) (wurtzite structure)", "metal_structure": "fcc", "model": "A clean film on a clean face, at 0 K. It is strained to a common cell with at least six of its atoms to a layer, and never to a smaller one or a multiple of that, even where the two lattices match, so it usually meets the face at many different sites. The work of adhesion is the work to part them, or twice the metal's surface energy if that is less. The contact angle follows from it by the Young–Dupré equation.", "method": "r²SCAN+rVV10 with PAW at 450 eV, in the DFT code. The learned potential PET-MAD searched for the face's reconstruction and the film's placing, and DFT relaxed the lowest that it found, with the ceramic's lower half held and the film's outer layers rigid. There is no dipole correction. Each material's crystal and surface energy, and an insulator's band edges, were calculated once beforehand, and aren't among this design's timed runs.", "check_against_measurements": {"summary": "This method failed its check. The work of adhesion was compared with published wetting, mostly read at second hand. Nearly all is of liquid drops, whose works were divided by 0.78, the median ratio of the liquids' measured tensions to the calculated surface energies. On 27 pairs, changes were 0.65 J/m² off, where 0.45 was allowed and predicting none gives 0.61, and the values were 0.7 J/m² too high on average, perhaps because the measured faces were oxidised. Changes of metal on one crystal were 0.44 off, against 0.70, and changes of crystal 0.92, against 0.36. The angle was not scored, and the height and the barrier are unchecked. Only six of the listed crystals were compared, and no film of Sb, Bi or a compound.", "properties": {}}, "work_of_adhesion_J_per_m2": 2.45, "work_to_part_J_per_m2": 2.45, "work_to_part_before_sides_relax_J_per_m2": 2.91, "work_to_part_by_PET_MAD_J_per_m2": 2.0, "given_back_as_sides_relax_J_per_m2": {"film": 0.14, "ceramic": 0.32}, "contact_angle_degrees": 80, "metal_surface_energy_J_per_m2": 2.1, "ceramic_surface_energy_mean_of_both_faces_J_per_m2": 2.71, "first_layer_above_highest_ceramic_atom_angstrom": 2.04, "first_layer_to_nearest_ceramic_atom": {"Pd–Al": {"least_angstrom": 2.36, "mean_angstrom": 2.57, "film_atoms": 14, "film_atoms_near_the_least": 10, "near_means_within_angstrom": 0.35}, "Pd–N": {"least_angstrom": 2.09, "mean_angstrom": 2.54, "film_atoms": 14, "film_atoms_near_the_least": 8, "near_means_within_angstrom": 0.35}}, "in_the_top_angstrom_of_a_cell_of_the_bare_face": "2 N and 2 Al", "area_angstrom2": 106.9, "film_principal_strains": [0.0326, -0.0235], "angle_as_laid_between_film_shortest_in_plane_bond_and_face_shortest_repeat_degrees": 0.0, "k_mesh": [5, 2, 1], "electron_barrier_with_HSE06_edges_eV": 3.39, "ceramic_HSE06_gap_on_its_mesh_eV": 5.63, "barrier_range_over_the_middle_atoms_eV": 0.2, "barrier_definition": "The bulk's HSE06 conduction edge, lined up on the electrostatic potential at the slab's middle atoms, less the slab's r²SCAN+rVV10 Fermi level. The range is the span of those atoms' line-ups. That span is between single sites of a thin, relaxed slab, and isn't the mean's error. In 173 test designs the innermost atoms alone moved the mean by at most about 0.25 eV.", "bulk_HSE06_and_r2SCAN_edges_seconds_on_16_CPUs": 20, "structure_relaxed_by_PET_MAD": {"cell_angstrom": [[-5.374, 0.0, 0.0], [0.0, -19.891, 0.0], [0.0, 0.0, 26.677]], "elements": ["Al", "Al", "Al", "Al", "Al", "Al", "Al", "Al", "N", "N", "N", "N", "N", "N", "N", "N", "Al", "Al", "Al", "Al", "N", "N", "N", "N", "Al", "Al", "Al", "Al", "N", "N", "N", "N", "Al", "Al", "Al", "Al", "N", "N", "N", "N", "Al", "Al", "Al", "Al", "N", "N", "N", "N", "Al", "Al", "Al", "Al", "Al", "Al", "Al", "Al", "N", "N", "N", "N", "N", "N", "N", "N", "Al", "Al", "Al", "Al", "Al", "Al", "Al", "Al", "N", "N", "N", "N", "N", "N", "N", "N", "Al", "Al", "Al", "Al", "N", "N", "N", "N", "Al", "Al", "Al", "Al", "N", "N", "N", "N", "Pd", "Pd", "Pd", "Pd", "Pd", "Pd", "Pd", "Pd", "Pd", "Pd", "Pd", "Pd", "Pd", "Pd", "Pd", "Pd", "Pd", "Pd", "Pd", "Pd", "Pd", "Pd", "Pd", "Pd", "Pd", "Pd", "Pd", "Pd", "Pd", "Pd", "Pd", "Pd", "Pd", "Pd", "Pd", "Pd", "Pd", "Pd", "Pd", "Pd", "Pd", "Pd", "Pd", "Pd", "Pd", "Pd", "Pd", "Pd", "Pd", "Pd", "Pd", "Pd", "Pd", "Pd", "Pd", "Pd"], "positions_angstrom": [[-0.736, -15.002, 5.665], [-0.736, -10.03, 5.665], [-0.736, -5.057, 5.665], [-0.736, -0.084, 5.665], [-4.64, -12.517, 5.665], [-4.64, -7.544, 5.665], [-4.64, -2.571, 5.665], [-4.64, -17.489, 5.665], [-0.895, -11.794, 5.5], [-0.895, -6.821, 5.5], [-0.895, -1.849, 5.5], [-0.895, -16.766, 5.5], [-4.481, -14.28, 5.5], [-4.481, -9.308, 5.5], [-4.481, -4.335, 5.5], [-4.481, -19.253, 5.5], [-3.575, -14.901, 6.987], [-3.575, -9.928, 6.987], [-3.575, -4.956, 6.987], [-3.575, -19.874, 6.987], [-3.582, -11.826, 7.018], [-3.582, -6.853, 7.018], [-3.582, -1.881, 7.018], [-3.582, -16.799, 7.018], [-1.8, -12.414, 6.987], [-1.8, -7.442, 6.987], [-1.8, -2.469, 6.987], [-1.8, -17.387, 6.987], [-1.794, -14.312, 7.019], [-1.794, -9.339, 7.019], [-1.794, -4.367, 7.019], [-1.794, -19.285, 7.019], [-0.896, -14.914, 8.59], [-0.896, -9.942, 8.59], [-0.896, -4.969, 8.59], [-0.896, -19.887, 8.59], [-0.896, -11.84, 8.59], [-0.896, -6.867, 8.59], [-0.896, -1.894, 8.59], [-0.896, -16.812, 8.59], [-4.479, -12.428, 8.59], [-4.479, -7.456, 8.59], [-4.479, -2.483, 8.59], [-4.479, -17.401, 8.59], [-4.479, -14.326, 8.59], [-4.479, -9.353, 8.59], [-4.479, -4.38, 8.59], [-4.479, -19.298, 8.59], [-3.578, -14.913, 10.136], [-3.582, -9.929, 10.15], [-3.574, -4.98, 10.127], [-3.574, -19.892, 10.121], [-1.794, -12.418, 10.146], [-1.796, -7.454, 10.142], [-1.799, -2.495, 10.116], [-1.797, -17.404, 10.128], [-3.591, -11.837, 10.152], [-3.59, -6.871, 10.151], [-3.58, -1.889, 10.126], [-3.589, -16.818, 10.146], [-1.784, -14.328, 10.15], [-1.783, -9.354, 10.154], [-1.787, -4.381, 10.145], [-1.788, -19.3, 10.137], [-0.872, -14.939, 11.703], [-0.872, -9.912, 11.735], [-0.862, -4.962, 11.708], [-0.876, -19.918, 11.677], [-4.501, -12.426, 11.717], [-4.508, -7.419, 11.737], [-4.495, -2.497, 11.663], [-4.498, -17.438, 11.694], [-0.895, -11.811, 11.712], [-0.908, -6.832, 11.693], [-0.891, -1.903, 11.662], [-0.894, -16.833, 11.696], [-4.479, -14.324, 11.701], [-4.473, -9.309, 11.716], [-4.469, -4.359, 11.663], [-4.477, -19.326, 11.688], [-3.532, -14.973, 13.175], [-3.519, -9.909, 13.208], [-3.514, -4.854, 13.177], [-3.549, -0.088, 13.164], [-3.561, -11.762, 13.177], [-3.614, -6.728, 13.225], [-3.582, -1.952, 13.182], [-3.567, -16.823, 13.172], [-1.842, -12.447, 13.194], [-1.871, -7.359, 13.21], [-1.817, -2.489, 13.151], [-1.839, -17.489, 13.168], [-1.809, -14.296, 13.17], [-1.802, -9.222, 13.199], [-1.726, -4.362, 13.256], [-1.807, -19.347, 13.175], [-4.014, -34.243, 15.434], [-4.073, -31.497, 15.205], [-3.996, -28.657, 15.343], [-4.119, -25.887, 15.221], [-3.976, -22.846, 15.091], [-4.041, -19.981, 15.487], [-4.042, -37.074, 15.185], [-6.66, -34.295, 15.191], [-6.718, -31.456, 15.397], [-6.639, -28.697, 15.21], [-6.744, -25.649, 15.099], [-6.606, -22.814, 15.406], [-6.69, -19.975, 15.144], [-6.691, -37.054, 15.462], [-5.362, -35.625, 17.305], [-5.37, -32.813, 17.3], [-5.33, -29.997, 17.285], [-5.429, -27.16, 17.23], [-5.283, -24.347, 17.208], [-5.38, -21.44, 17.288], [-5.344, -18.565, 17.308], [-2.678, -35.65, 17.309], [-2.673, -32.82, 17.306], [-2.659, -29.98, 17.297], [-2.689, -27.121, 17.241], [-2.646, -24.307, 17.233], [-2.675, -21.465, 17.281], [-2.658, -18.6, 17.309], [-4.015, -34.235, 19.232], [-4.015, -31.393, 19.232], [-4.015, -28.552, 19.232], [-4.015, -25.71, 19.232], [-4.015, -22.869, 19.232], [-4.015, -20.027, 19.232], [-4.015, -37.076, 19.232], [-6.702, -34.235, 19.232], [-6.702, -31.393, 19.232], [-6.702, -28.552, 19.232], [-6.702, -25.71, 19.232], [-6.702, -22.869, 19.232], [-6.702, -20.027, 19.232], [-6.702, -37.076, 19.232], [-5.358, -35.656, 21.177], [-5.358, -32.814, 21.177], [-5.358, -29.972, 21.177], [-5.358, -27.131, 21.177], [-5.358, -24.289, 21.177], [-5.358, -21.448, 21.177], [-5.358, -18.606, 21.177], [-2.671, -35.656, 21.177], [-2.671, -32.814, 21.177], [-2.671, -29.972, 21.177], [-2.671, -27.131, 21.177], [-2.671, -24.289, 21.177], [-2.671, -21.448, 21.177], [-2.671, -18.606, 21.177]]}, "structure_relaxed_by_DFT": {"cell_angstrom": [[-5.374, 0.0, 0.0], [0.0, -19.891, 0.0], [0.0, 0.0, 26.677]], "elements": ["Al", "Al", "Al", "Al", "Al", "Al", "Al", "Al", "N", "N", "N", "N", "N", "N", "N", "N", "Al", "Al", "Al", "Al", "N", "N", "N", "N", "Al", "Al", "Al", "Al", "N", "N", "N", "N", "Al", "Al", "Al", "Al", "N", "N", "N", "N", "Al", "Al", "Al", "Al", "N", "N", "N", "N", "Al", "Al", "Al", "Al", "Al", "Al", "Al", "Al", "N", "N", "N", "N", "N", "N", "N", "N", "Al", "Al", "Al", "Al", "Al", "Al", "Al", "Al", "N", "N", "N", "N", "N", "N", "N", "N", "Al", "Al", "Al", "Al", "N", "N", "N", "N", "Al", "Al", "Al", "Al", "N", "N", "N", "N", "Pd", "Pd", "Pd", "Pd", "Pd", "Pd", "Pd", "Pd", "Pd", "Pd", "Pd", "Pd", "Pd", "Pd", "Pd", "Pd", "Pd", "Pd", "Pd", "Pd", "Pd", "Pd", "Pd", "Pd", "Pd", "Pd", "Pd", "Pd", "Pd", "Pd", "Pd", "Pd", "Pd", "Pd", "Pd", "Pd", "Pd", "Pd", "Pd", "Pd", "Pd", "Pd", "Pd", "Pd", "Pd", "Pd", "Pd", "Pd", "Pd", "Pd", "Pd", "Pd", "Pd", "Pd", "Pd", "Pd"], "positions_angstrom": [[-0.736, -15.002, 5.665], [-0.736, -10.03, 5.665], [-0.736, -5.057, 5.665], [-0.736, -0.084, 5.665], [-4.64, -12.517, 5.665], [-4.64, -7.544, 5.665], [-4.64, -2.571, 5.665], [-4.64, -17.489, 5.665], [-0.895, -11.794, 5.5], [-0.895, -6.821, 5.5], [-0.895, -1.849, 5.5], [-0.895, -16.766, 5.5], [-4.481, -14.28, 5.5], [-4.481, -9.308, 5.5], [-4.481, -4.335, 5.5], [-4.481, -19.253, 5.5], [-3.575, -14.901, 6.987], [-3.575, -9.928, 6.987], [-3.575, -4.956, 6.987], [-3.575, -19.874, 6.987], [-3.582, -11.826, 7.018], [-3.582, -6.853, 7.018], [-3.582, -1.881, 7.018], [-3.582, -16.799, 7.018], [-1.8, -12.414, 6.987], [-1.8, -7.442, 6.987], [-1.8, -2.469, 6.987], [-1.8, -17.387, 6.987], [-1.794, -14.312, 7.019], [-1.794, -9.339, 7.019], [-1.794, -4.367, 7.019], [-1.794, -19.285, 7.019], [-0.896, -14.914, 8.59], [-0.896, -9.942, 8.59], [-0.896, -4.969, 8.59], [-0.896, -19.887, 8.59], [-0.896, -11.84, 8.59], [-0.896, -6.867, 8.59], [-0.896, -1.894, 8.59], [-0.896, -16.812, 8.59], [-4.479, -12.428, 8.59], [-4.479, -7.456, 8.59], [-4.479, -2.483, 8.59], [-4.479, -17.401, 8.59], [-4.479, -14.326, 8.59], [-4.479, -9.353, 8.59], [-4.479, -4.38, 8.59], [-4.479, -19.298, 8.59], [-3.579, -14.915, 10.137], [-3.584, -9.933, 10.148], [-3.573, -4.982, 10.121], [-3.573, -19.894, 10.12], [-1.793, -12.42, 10.146], [-1.797, -7.458, 10.136], [-1.799, -2.495, 10.117], [-1.796, -17.406, 10.129], [-3.59, -11.839, 10.146], [-3.588, -6.871, 10.143], [-3.578, -1.889, 10.12], [-3.587, -16.819, 10.139], [-1.785, -14.329, 10.144], [-1.787, -9.355, 10.146], [-1.789, -4.38, 10.134], [-1.788, -19.301, 10.13], [-0.874, -14.941, 11.7], [-0.877, -9.913, 11.728], [-0.864, -4.964, 11.692], [-0.877, -19.924, 11.67], [-4.499, -12.428, 11.713], [-4.509, -7.421, 11.727], [-4.493, -2.498, 11.656], [-4.497, -17.444, 11.688], [-0.891, -11.809, 11.702], [-0.904, -6.833, 11.669], [-0.888, -1.906, 11.658], [-0.889, -16.833, 11.686], [-4.484, -14.322, 11.694], [-4.481, -9.308, 11.699], [-4.475, -4.357, 11.642], [-4.481, -19.33, 11.679], [-3.542, -14.973, 13.176], [-3.533, -9.893, 13.202], [-3.527, -4.842, 13.164], [-3.554, -0.092, 13.164], [-3.545, -11.743, 13.147], [-3.606, -6.714, 13.193], [-3.565, -1.953, 13.16], [-3.549, -16.817, 13.139], [-1.831, -12.438, 13.194], [-1.862, -7.339, 13.195], [-1.795, -2.497, 13.167], [-1.827, -17.492, 13.167], [-1.825, -14.284, 13.14], [-1.819, -9.201, 13.167], [-1.736, -4.37, 13.222], [-1.82, -19.342, 13.142], [-4.05, -34.239, 15.426], [-4.037, -31.513, 15.182], [-4.033, -28.65, 15.331], [-4.091, -25.886, 15.2], [-4.005, -22.832, 15.062], [-4.066, -19.979, 15.471], [-4.01, -37.078, 15.156], [-6.7, -34.28, 15.17], [-6.685, -31.432, 15.387], [-6.678, -28.695, 15.186], [-6.72, -25.618, 15.072], [-6.645, -22.809, 15.428], [-6.718, -19.972, 15.115], [-6.661, -37.035, 15.451], [-5.359, -35.629, 17.282], [-5.369, -32.804, 17.274], [-5.349, -29.976, 17.262], [-5.42, -27.133, 17.2], [-5.304, -24.341, 17.184], [-5.377, -21.439, 17.267], [-5.358, -18.575, 17.281], [-2.677, -35.647, 17.276], [-2.671, -32.818, 17.272], [-2.678, -29.983, 17.264], [-2.675, -27.122, 17.21], [-2.674, -24.315, 17.21], [-2.677, -21.452, 17.257], [-2.669, -18.592, 17.271], [-4.017, -34.231, 19.181], [-4.017, -31.389, 19.181], [-4.017, -28.548, 19.181], [-4.017, -25.706, 19.181], [-4.017, -22.865, 19.181], [-4.017, -20.023, 19.181], [-4.017, -37.072, 19.181], [-6.704, -34.231, 19.181], [-6.704, -31.389, 19.181], [-6.704, -28.548, 19.181], [-6.704, -25.706, 19.181], [-6.704, -22.865, 19.181], [-6.704, -20.023, 19.181], [-6.704, -37.072, 19.181], [-5.361, -35.652, 21.127], [-5.361, -32.81, 21.127], [-5.361, -29.968, 21.127], [-5.361, -27.127, 21.127], [-5.361, -24.286, 21.127], [-5.361, -21.444, 21.127], [-5.361, -18.602, 21.127], [-2.674, -35.652, 21.127], [-2.674, -32.81, 21.127], [-2.674, -29.968, 21.127], [-2.674, -27.127, 21.127], [-2.674, -24.286, 21.127], [-2.674, -21.444, 21.127], [-2.674, -18.602, 21.127]]}, "run_times": ["search of a film's placings with PET-MAD (152 atoms): 82 s on 16 vCPUs (AMD EPYC).", "r²SCAN+rVV10 relaxation of a slab, 5 runs (56 to 152 atoms): 51 to 731 s each on 16 vCPUs (AMD EPYC, Intel Xeon).", "r²SCAN+rVV10 levels of a slab (152 atoms): 490 s on 16 vCPUs (Intel Xeon)."]}